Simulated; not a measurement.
{"material": "amorphous Al₀.₆Ti₀.₄O₁.₇ on monolayer MoTe₂", "family": "amorphous insulators on monolayer channels", "design": {"channel": "MoTe2", "host": "Al", "guest": "Ti", "share": 0.4, "nitrogen": 0}, "what": "one cell of amorphous Al₀.₆Ti₀.₄O₁.₇", "formula": "Al26Ti17O73", "method": "Quenched from the melt with the learned potential PET-MAD, which also gave the vibrations, and relaxed with its cell in r²SCAN (our DFT code). The gap with vibrations is from one snapshot, so its difference from the gap at rest is noisy. A gap is at Γ. It passes over one filled level for every 20 anions, and up to as many empty ones that are spread over fewer than ten atoms. The optical permittivity is from r²SCAN in VASP.", "check_against_measurements": {"summary": "This method failed its check, against 20 barriers for holes by photoemission on MoS₂ and WS₂ of one or more layers. A change of insulator was 1.31 eV off (root mean square), where 0.5 was allowed and predicting no change gives 1.28. The values were 1.0 eV off, and the worst, one each of TiO₂ and ZnO, 2.5 eV. Three changes of channel on silica were 0.95 eV off, against 0.57. Six conduction edges by internal photoemission were from 0.4 eV too low to 1.4 eV too high. These figures are from before hydrogen was tethered to the anions in the melt. The channel's gap, which the barrier for electrons subtracts, is unchecked, as are the density, the permittivity and the bonds.", "properties": {}}, "caveats": ["By our own rule, a cell is partly crystallised if its cations' strongest Bragg peak is over half a perfect crystal's. Glassy ones have 0.15 to 0.4 of it, and some lie between.", "The hybrid's gaps of these glasses can miss those of real films by about 2 eV either way. Silica's is 9.9 eV against a measured 8.9 (Afanas'ev and Stesmans, 2000)."], "quench_ps": 14.1, "partly_crystallised": false, "density_g_cm3": 3.106, "optical_permittivity_zz": 3.375, "gap_ev": {"r2scan": 3.431, "hse06": 4.732, "dielectric_dependent_pbe0": 5.95, "dielectric_dependent_pbe0_with_vibrations": 5.627}, "cations": {"Al": {"anions_around": 4.5, "median_bond_angstrom": 1.796}, "Ti": {"anions_around": 5.294, "median_bond_angstrom": 1.927}}, "largest_force_left_ev_angstrom": 0.017, "structure_from_learned_potential": {"lattice_angstrom": [[11.317, 0.0, 0.0], [0.0, 11.317, 0.0], [0.0, 0.0, 11.317]], "sites_fractional": [["O", 0.1983, 0.7243, 0.8209], ["Al", 0.6053, 0.9244, 0.5563], ["O", 0.214, 0.5514, 0.1048], ["O", 0.9097, 0.4454, 0.7256], ["Al", 0.8072, 0.4653, 0.6096], ["O", 0.4474, 0.5926, 0.245], ["Ti", 0.0584, 0.9612, 0.0913], ["Ti", 0.3657, 0.8613, 0.0964], ["Ti", 0.5747, 0.8038, 0.8495], ["O", 0.9475, 0.1988, 0.3848], ["O", 0.0646, 0.2584, 0.8096], ["Al", 0.0676, 0.7752, 0.8862], ["O", 0.1689, 0.1739, 0.4202], ["Ti", 0.5522, 0.0629, 0.0059], ["O", 0.6546, 0.0832, 0.8871], ["Ti", 0.49, 0.2869, 0.127], ["Al", 0.4343, 0.9041, 0.3735], ["Al", 0.5201, 0.2686, 0.3849], ["O", 0.4155, 0.1495, 0.044], ["Ti", 0.1055, 0.701, 0.198], ["O", 0.3688, 0.2445, 0.4227], ["O", 0.8535, 0.9975, 0.709], ["O", 0.6264, 0.5016, 0.4387], ["O", 0.7006, 0.8382, 0.9527], ["O", 0.0262, 0.0587, 0.2327], ["Ti", 0.6422, 0.0699, 0.2898], ["O", 0.1006, 0.0815, 0.6478], ["O", 0.7906, 0.9583, 0.2996], ["Ti", 0.9569, 0.9466, 0.3412], ["O", 0.478, 0.9207, 0.9687], ["O", 0.6312, 0.3946, 0.8909], ["Ti", 0.9361, 0.5207, 0.88], ["O", 0.069, 0.298, 0.5669], ["O", 0.0185, 0.783, 0.6198], ["O", 0.4975, 0.1535, 0.2633], ["O", 0.071, 0.7913, 0.0374], ["O", 0.3907, 0.7068, 0.0092], ["Al", 0.663, 0.6583, 0.493], ["Ti", 0.2465, 0.1258, 0.0053], ["O", 0.2659, 0.7573, 0.1805], ["O", 0.5553, 0.3074, 0.5351], ["Al", 0.6791, 0.233, 0.5948], ["Al", 0.2406, 0.2881, 0.5117], ["O", 0.7936, 0.7637, 0.1755], ["Al", 0.9799, 0.439, 0.2302], ["Al", 0.302, 0.1316, 0.3359], ["Ti", 0.2477, 0.4419, 0.9917], ["O", 0.4562, 0.8545, 0.5252], ["O", 0.0551, 0.8527, 0.241], ["O", 0.8479, 0.4139, 0.301], ["O", 0.9942, 0.6559, 0.8144], ["Al", 0.8249, 0.2932, 0.3864], ["O", 0.0601, 0.4483, 0.9511], ["O", 0.6884, 0.5397, 0.155], ["Al", 0.0301, 0.2783, 0.9724], ["Al", 0.94, 0.6945, 0.5146], ["O", 0.451, 0.4619, 0.6974], ["O", 0.9076, 0.7825, 0.392], ["O", 0.6536, 0.6905, 0.3379], ["O", 0.7049, 0.8169, 0.5023], ["Al", 0.4148, 0.7334, 0.615], ["Al", 0.0435, 0.3678, 0.7006], ["O", 0.6226, 0.2327, 0.0544], ["Al", 0.7587, 0.8039, 0.342], ["Al", 0.5784, 0.5011, 0.7955], ["O", 0.6503, 0.0756, 0.5931], ["O", 0.0123, 0.3086, 0.1403], ["O", 0.8329, 0.5851, 0.9734], ["O", 0.2026, 0.2874, 0.9877], ["O", 0.0755, 0.1117, 0.0137], ["O", 0.5282, 0.636, 0.5736], ["Ti", 0.1284, 0.6524, 0.6737], ["O", 0.6685, 0.4722, 0.6721], ["Al", 0.8177, 0.6154, 0.1234], ["Al", 0.0402, 0.15, 0.5091], ["O", 0.2641, 0.4445, 0.5154], ["O", 0.9665, 0.5862, 0.1768], ["O", 0.596, 0.6475, 0.8426], ["O", 0.9883, 0.9956, 0.4866], ["O", 0.3118, 0.9871, 0.3683], ["Al", 0.2973, 0.4385, 0.6854], ["O", 0.1501, 0.6306, 0.3296], ["Al", 0.71, 0.0467, 0.7404], ["Al", 0.1475, 0.5103, 0.4288], ["O", 0.9018, 0.9608, 0.0465], ["Al", 0.3365, 0.6752, 0.8654], ["O", 0.3959, 0.3983, 0.061], ["Al", 0.1805, 0.1713, 0.7483], ["O", 0.2401, 0.9677, 0.0748], ["O", 0.6498, 0.0099, 0.1296], ["O", 0.7993, 0.3245, 0.5379], ["O", 0.0971, 0.3976, 0.329], ["Ti", 0.0808, 0.2199, 0.2611], ["O", 0.6919, 0.2044, 0.3674], ["O", 0.5335, 0.3703, 0.266], ["Ti", 0.9971, 0.9474, 0.6785], ["O", 0.4594, 0.8722, 0.2199], ["O", 0.8113, 0.6088, 0.5439], ["O", 0.0472, 0.5804, 0.5298], ["O", 0.0443, 0.9126, 0.823], ["Ti", 0.7186, 0.2667, 0.9053], ["O", 0.6213, 0.8995, 0.7231], ["O", 0.7268, 0.2175, 0.7427], ["Al", 0.5468, 0.4671, 0.5692], ["O", 0.3151, 0.5175, 0.8624], ["O", 0.264, 0.097, 0.8538], ["Al", 0.3454, 0.6266, 0.1417], ["O", 0.422, 0.7641, 0.7688], ["O", 0.2733, 0.277, 0.671], ["O", 0.5741, 0.9787, 0.3976], ["Ti", 0.7664, 0.894, 0.0831], ["O", 0.1479, 0.4873, 0.7135], ["O", 0.2703, 0.6726, 0.6063], ["Ti", 0.5923, 0.539, 0.2763], ["O", 0.8683, 0.301, 0.9437], ["O", 0.231, 0.186, 0.2056]]}, "structure_after_r2scan": {"lattice_angstrom": [[11.287, 0.061, -0.056], [0.061, 11.125, -0.082], [-0.056, -0.082, 11.426]], "sites_fractional": [["O", 0.1978, 0.7218, 0.8208], ["Al", 0.604, 0.9285, 0.555], ["O", 0.2034, 0.5547, 0.0994], ["O", 0.9089, 0.4455, 0.726], ["Al", 0.8078, 0.466, 0.6093], ["O", 0.4497, 0.5973, 0.2487], ["Ti", 0.0616, 0.9556, 0.0943], ["Ti", 0.3687, 0.8477, 0.1012], ["Ti", 0.5757, 0.8083, 0.848], ["O", 0.9474, 0.1947, 0.3853], ["O", 0.0677, 0.2578, 0.8116], ["Al", 0.0689, 0.7785, 0.8855], ["O", 0.1714, 0.1706, 0.4204], ["Ti", 0.547, 0.0648, 0.0058], ["O", 0.6479, 0.0878, 0.8871], ["Ti", 0.4847, 0.2986, 0.1259], ["Al", 0.4372, 0.8996, 0.3702], ["Al", 0.5207, 0.2677, 0.3855], ["O", 0.4131, 0.161, 0.041], ["Ti", 0.1134, 0.6923, 0.1967], ["O", 0.3718, 0.2388, 0.4266], ["O", 0.8516, 1.0, 0.7089], ["O", 0.6275, 0.5024, 0.4394], ["O", 0.7049, 0.843, 0.9476], ["O", 0.0313, 0.0568, 0.2334], ["Ti", 0.6388, 0.0695, 0.2864], ["O", 0.1033, 0.0791, 0.6471], ["O", 0.7905, 0.9625, 0.3001], ["Ti", 0.959, 0.9474, 0.3395], ["O", 0.4783, 0.9193, 0.9696], ["O", 0.6283, 0.3981, 0.8922], ["Ti", 0.9318, 0.5272, 0.8775], ["O", 0.0698, 0.2963, 0.5688], ["O", 0.0173, 0.7837, 0.6201], ["O", 0.4921, 0.1526, 0.2595], ["O", 0.0747, 0.79, 0.0356], ["O", 0.3936, 0.6948, 0.0065], ["Al", 0.6638, 0.6615, 0.4924], ["Ti", 0.2468, 0.1197, 0.0058], ["O", 0.2737, 0.7449, 0.1788], ["O", 0.5549, 0.3101, 0.5346], ["Al", 0.6777, 0.2378, 0.6001], ["Al", 0.2446, 0.2832, 0.5157], ["O", 0.7899, 0.7651, 0.1747], ["Al", 0.9756, 0.4377, 0.2341], ["Al", 0.3066, 0.1287, 0.3332], ["Ti", 0.2309, 0.4455, 0.9829], ["O", 0.4555, 0.8584, 0.5241], ["O", 0.0566, 0.8481, 0.2387], ["O", 0.8457, 0.4132, 0.3058], ["O", 0.9899, 0.6614, 0.814], ["Al", 0.8235, 0.2907, 0.3888], ["O", 0.0563, 0.4488, 0.9478], ["O", 0.687, 0.5366, 0.1542], ["Al", 0.0279, 0.2734, 0.9746], ["Al", 0.9388, 0.6961, 0.5128], ["O", 0.4522, 0.4666, 0.6959], ["O", 0.9079, 0.7816, 0.3894], ["O", 0.6555, 0.6923, 0.3387], ["O", 0.7068, 0.8211, 0.5019], ["Al", 0.4142, 0.7384, 0.6152], ["Al", 0.0434, 0.3663, 0.7021], ["O", 0.6185, 0.2417, 0.0583], ["Al", 0.7587, 0.8074, 0.3417], ["Al", 0.5799, 0.5024, 0.7931], ["O", 0.6478, 0.0797, 0.5945], ["O", 0.0121, 0.3086, 0.1413], ["O", 0.8291, 0.5888, 0.9731], ["O", 0.2049, 0.2879, 0.9923], ["O", 0.0775, 0.1107, 0.0146], ["O", 0.5297, 0.6407, 0.5732], ["Ti", 0.1283, 0.6543, 0.6718], ["O", 0.6694, 0.4709, 0.6716], ["Al", 0.8151, 0.6142, 0.1234], ["Al", 0.0425, 0.1477, 0.508], ["O", 0.2649, 0.442, 0.5182], ["O", 0.9643, 0.5838, 0.1768], ["O", 0.5993, 0.6504, 0.8409], ["O", 0.9916, 0.9914, 0.4858], ["O", 0.3114, 0.9799, 0.3574], ["Al", 0.2988, 0.4378, 0.6912], ["O", 0.1537, 0.6265, 0.3303], ["Al", 0.7067, 0.0492, 0.7412], ["Al", 0.1489, 0.508, 0.4308], ["O", 0.9038, 0.9612, 0.0503], ["Al", 0.3385, 0.6732, 0.8626], ["O", 0.3914, 0.43, 0.073], ["Al", 0.1835, 0.1676, 0.7503], ["O", 0.2448, 0.9637, 0.077], ["O", 0.6496, 0.0133, 0.1263], ["O", 0.7996, 0.3214, 0.5396], ["O", 0.0947, 0.3951, 0.3312], ["Ti", 0.0833, 0.2199, 0.2624], ["O", 0.6878, 0.2068, 0.3633], ["O", 0.5274, 0.3715, 0.2684], ["Ti", 0.9966, 0.9494, 0.6799], ["O", 0.4699, 0.8649, 0.2191], ["O", 0.8116, 0.6103, 0.5454], ["O", 0.0469, 0.5801, 0.5282], ["O", 0.0468, 0.9173, 0.823], ["Ti", 0.7149, 0.2667, 0.9092], ["O", 0.6187, 0.9029, 0.7213], ["O", 0.7252, 0.2205, 0.7464], ["Al", 0.5462, 0.4714, 0.568], ["O", 0.3123, 0.5116, 0.8569], ["O", 0.2661, 0.0912, 0.8551], ["Al", 0.3562, 0.5963, 0.1298], ["O", 0.4208, 0.7656, 0.7688], ["O", 0.2762, 0.2739, 0.6748], ["O", 0.5732, 0.9811, 0.3971], ["Ti", 0.7669, 0.8954, 0.081], ["O", 0.1466, 0.4878, 0.7121], ["O", 0.2694, 0.6764, 0.6066], ["Ti", 0.5943, 0.5404, 0.2781], ["O", 0.8667, 0.2928, 0.9472], ["O", 0.2326, 0.1878, 0.2078]]}, "run_times": ["r²SCAN and HSE06 on the channel in our DFT code, 2 runs (3 to 12 atoms): 17 to 235 s each on 16 vCPUs (AMD EPYC, Intel Xeon).", "melt, quench and vibrations of the glass with PET-MAD, 6 runs (116 atoms): 2,642 to 3,675 s each on 4 vCPUs (AMD EPYC).", "r²SCAN relaxation of the glass in our DFT code, 6 runs (116 atoms): 158 to 396 s each on 16 vCPUs (AMD EPYC, Intel Xeon).", "levels of the glass in our DFT code, once with HSE06 and twice with dielectric-dependent PBE0, 6 runs (116 atoms): 231 to 496 s each on 16 vCPUs (AMD EPYC, Intel Xeon).", "melt and quench of the film with PET-MAD, 16 runs (166 atoms): 1,756 to 3,753 s each on 4 vCPUs (AMD EPYC, Intel Xeon).", "relaxation of the sheet on the film with PET-MAD and D3, 16 runs (202 atoms): 472 to 1,254 s each on 4 vCPUs (AMD EPYC).", "r²SCAN+rVV10 relaxation of the stack in our DFT code, 16 runs (202 atoms): 132 to 558 s each on 16 vCPUs (AMD EPYC, Intel Xeon)."]}